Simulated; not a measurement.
{"formula": "Li2NpN2", "space_group": "P-3m1", "property": "refractive index and optical absorption", "method": {"name": "r²SCAN by independent particles, moved to HSE06's gap, without excitons, local fields, phonons or spin–orbit coupling", "program": "dft", "known_error": "In our test on PbTe, whose gap spin–orbit coupling nearly closes, this method falsely made it a solar cell of 28% efficiency."}, "notes": ["Spin–orbit coupling, which is left out, splits a partly filled f shell, and may change the gap and this spectrum markedly.", "The onsets share the error of HSE06's gap. We have no test on such magnets, and in our tests on four magnetic dioxides of actinides HSE06 missed the measured gap by 0.3 eV on average.", "The remaining notes are on the crystal's structure and ground state.", "A partly filled 5f shell has several states in r²SCAN, and a calculation can end in one that is up to 0.1 eV per atom above the lowest, with another gap and another ranking of the magnetic orders.", "The ground state's moments on neptunium are the spins alone, without the orbital moments that spin–orbit coupling brings. The real moments on neptunium, and their order, may be quite different, or they may vanish.", "r²SCAN puts the filled 5f levels of neptunium too high and the empty ones too low, so the real gap may be much wider than r²SCAN's.", "With spin–orbit coupling a gap in r²SCAN is usually too narrow, so it needn't be nearer the real one than the gap without.", "r²SCAN can choose the wrong magnetic order, or give one to a crystal that really has none."], "caution": "Some of these results are doubtful; see the notes after them.", "structure": {"cell": {"a": 3.5, "c": 5.503}, "sites": [["Li", "2d", "1/3", "2/3", 0.3944], ["Np", "1a", 0, 0, 0], ["N", "2d", "1/3", "2/3", 0.772]], "relaxed_in": "r²SCAN", "starting_structure": "a calculated one, made by putting other elements into a structure from the Materials Project or the Crystallography Open Database and relaxing it with the learned potential PET-OMat"}, "values": {"refractive_index_at_long_wavelengths": 2.74, "electronic_permittivity": 7.49, "refractive_index_at_589_nm": 3.12, "refractive_index_at_589_nm_by_polarisation": {"across c": 3.45, "along c": 2.34}, "birefringence_at_long_wavelengths": 0.712, "birefringence_at_589_nm": 1.114, "abbe_number": null, "onset_of_direct_absorption_at_1_per_μm_eV": 2.49, "onset_above_band_gap_eV": 0.3, "onset_of_direct_absorption_at_10_per_μm_eV": 2.66, "direct_absorption_at_589_nm_per_μm": 0, "efficiency_of_an_ideal_solar_cell_0.5_μm_thick_by_direct_absorption_percent": 11.0}, "ground_state": {"method": "r²SCAN", "program": "dft", "energy_above_hull_meV_per_atom": 0, "magnetic_order": "antiferromagnetic", "kind_of_order_is_decided_in_this_method": false}, "notes_on_the_results": {"notes": ["Spin–orbit coupling takes much of r²SCAN's gap, so this spectrum, which lacks it, may be far from the real one.", "Every transition is moved up by 1.77 eV, which makes the least direct gap 2.44 eV, as in HSE06. The band gap in HSE06 is 2.19 eV, and without phonons nothing is absorbed between the two.", "The transition across r²SCAN's least direct gap is forbidden or nearly so: its Kane energy 2|p|²/m is under 0.01 eV. No transition at that point up to 3.0 eV higher has a mean Kane energy of 1 eV.", "The polarisations' onsets lie close together: their spread, from where one reaches 1 per μm to where all do, is 0.04 eV.", "Up to 9 eV, the mean ε₂, smoothed by 0.1 eV, has peaks of 11 at 3.0 eV, 7.4 at 5.8 eV and 6.2 at 7.0 eV.", "The mean index rises by 0.7081 from 656 to 486 nm, for an Abbe number of 3.0, which doesn't count, since the crystal absorbs at or near those wavelengths.", "Sunlight (AM1.5G) offers 10.8 mA/cm² above the band gap of 2.19 eV, of which a film 500 nm thick on a mirror, with no reflection at its front, absorbs 6.4 by direct transitions. With only the radiative loss of a perfect absorber with that gap, a film's efficiency would be 11.0%. That is as uncertain as the absorption near the edge.", "The shift exceeds the gap that it corrects, so the strength of the absorption near the edge is uncertain. Where that absorption is strong, the index is uncertain too, even at long wavelengths. In a magnet one shift for all transitions is crude, and those within an ion's own shell, which colour many such crystals, are missing. With Np, spin–orbit coupling could lower the edge by anything from almost nothing to about 1.2 eV, and no value from this spectrum is corrected for that. If p, d or f levels of Np form a band edge, spin–orbit coupling mixes them, which can brighten a weak or forbidden transition, though not one that parity forbids. r²SCAN misplaces the f levels of Np, so the transitions from or to them are unreliable.", "The remaining notes are on the crystal's structure and ground state.", "The magnetic order is undecided, since the lowest states are too close to rank with confidence.", "The gap depends on the order: in r²SCAN and on the same k-points, another state, with a net moment of 3.0 μB per formula unit, has a gap that is 0.25 eV narrower."]}, "run_times": {"this_property": ["HSE06 single point with band energies, 2 runs (10 atoms, 72 k-points, bands at 1 k-point, spin-polarised): 39 to 99 s each on 16 vCPUs (AMD EPYC).", "PBEsol+U single point, 2 runs (10 atoms, 36 k-points, spin-polarised): 3 to 4 s each on 4 vCPUs (AMD EPYC).", "PBEsol+U search for the lowest filling of the orbitals (10 atoms, 36 k-points, spin-polarised, light settings): 21 s on 4 vCPUs (AMD EPYC).", "r²SCAN single point with independent-particle optics, 2 runs (10 atoms, 576 k-points, spin-polarised): 29 s (1 k-point for the optics, 38 empty bands) and 5.6 min (52 empty bands, k·p interpolation between the k-points) on 4 vCPUs (AMD EPYC).", "Together these used 63 vCPU-minutes."]}}